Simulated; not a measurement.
{"formula": "CuAuS", "space_group": "Cmcm", "property": "band gap", "method": {"name": "HSE06, without phonons or spin–orbit coupling, but for the values that name the coupling", "program": "dft", "known_error": "In our tests on 80 compounds of Cu or Ag, HSE06 missed the measured gap by 0.35 eV on average, and was usually too narrow."}, "notes": ["HSE06's band edges were sought on its k-mesh, at points where the ground state's bands lie at or near their edges, and where its own levels pointed to a narrower gap. So a place that symmetry doesn't fix is usually taken from those bands, and is only rough.", "The change that spin–orbit coupling makes to the gap is from HSE06 made self-consistent with it.", "Coordinates of k are in the reciprocal axes of the conventional cell."], "structure": {"cell": {"a": 4.121, "b": 8.576, "c": 6.991}, "sites": [["Cu", "4c", 0, 0.2377, 0.25], ["Au", "4a", 0, 0, 0], ["S", "4c", 0, 0.8218, 0.25]], "relaxed_in": "r²SCAN", "starting_structure": "a calculated one from the Alexandria database"}, "values": {"band_gap_eV": 1.6, "gap_type": "indirect", "valence_top_at": "near k = (0.12, 0.04, 0.31)", "conduction_bottom_at": "near k = (0, 0.17, 0)", "least_direct_gap_eV": 1.75, "least_direct_gap_at": "near k = (0.01, 0.17, 0)", "band_gap_with_spin_orbit_eV": 1.55, "least_direct_gap_with_spin_orbit_eV": 1.71}, "ground_state": {"method": "r²SCAN", "program": "dft", "energy_above_hull_meV_per_atom": 40, "band_gap_eV": 0.89, "band_gap_with_spin_orbit_eV": 0.85, "magnetic_order": "none"}, "run_times": {"this_property": ["HSE06 single point with band energies, 2 runs (6 atoms): 11 s (32 k-points, bands at 3 k-points) and 17 s (144 k-points, bands at 5 k-points) on 16 vCPUs (AMD EPYC).", "HSE06+SOC single point with band energies (6 atoms, 32 k-points, bands at 3 k-points): 55 s on 16 vCPUs (AMD EPYC).", "Together these used 22 vCPU-minutes."]}}